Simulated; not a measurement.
{"formula": "VRh6Ge", "space_group": "P4/mmm", "property": "magnetic ground state among collinear orders", "method": {"name": "r²SCAN", "program": "dft", "known_error": "On metals of V to Ni other than oxides and halides in our tests, it told rightly whether a magnet has a net moment or is an antiferromagnet in 82 of 96, made strong magnets' net moments 14% too large on average, and gave moments to 13 of 22 that have no magnetic order. Its competing phases and elements may have used any of our builds. Put on one zero, their energies agreed within 0.13 meV per atom in nine of ten, but about one magnetic run in fifty ended in another state."}, "structure": {"cell": {"a": 5.372, "c": 3.775}, "sites": [["V", "1a", 0, 0, 0], ["Rh", "2f", 0, 0.5, 0], ["Rh", "4k", 0.2455, 0.2455, 0.5], ["Ge", "1c", 0.5, 0.5, 0]], "relaxed_in": "r²SCAN", "starting_structure": "a calculated one from the Alexandria database"}, "values": {"magnetic_order": "none", "kind_of_order_is_decided_in_this_method": true, "net_moment_μB_per_formula_unit": 0.0}, "ground_state": {"method": "r²SCAN", "program": "dft", "energy_above_hull_meV_per_atom": 40}, "notes_on_the_results": {"notes": ["No lower state came from starting with parallel or opposed spins. The first, coarse run had moments, which died in the relaxation."]}}